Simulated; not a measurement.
{"title": "Diffusion of Mn through IrO₂, as an interstitial", "series": ["Guests in IrO₂, between the sites", "Mn in conducting borides, oxides and phosphides, between the sites"], "method": "Plane-wave PAW DFT in our DFT code, in a neutral periodic cell of the ideal crystal, of fixed size, at 0 K, with no zero-point energy or spin–orbit coupling. The learned potential PET-MAD-S 1.6 proposed starting structures, and gives none of the values. r²SCAN relaxed them with quicker settings: a 2×2×2 k-mesh, a smearing of 0.2 eV, coarser grids, larger cores for a host's late metals, and plane waves that fade out around 390 eV. r²SCAN's energies are single points at those structures, on a 5×5×5 mesh (interpolated from a coarser one) with that cutoff at 570 eV and a search for lower electronic and magnetic states, and are extrapolated from a smearing of 0.1 eV to none. PBEsol, RPBE and optB86b-vdW gave single points on the coarse mesh, with spin only where r²SCAN has moments and with those structures stretched to each one's own lattice, and take r²SCAN's correction for the mesh.", "search": "The potential found 9 forms and tried 20 paths between them. r²SCAN then made 10 relaxations, screened the saddles that could matter by single points, and made 4 climbing-image elastic bands, from bent starts. No saddle's vibrations were calculated. The search lets the guest push out a host atom that stays near, but adds no other defect to the ideal crystal. This is diffusion through the perfect lattice, while in a real film grain boundaries are often much faster.", "definitions": "The migration barrier is the highest saddle of the lowest path found on which the guest can travel without end, over the defect's lowest form. The highest saddle over the guest's own element is the solution energy plus the barrier. The guest comes from face-centred cubic Mn (not the measured α phase), begun antiferromagnetic, whose atoms' moments, in μB, are 3.7 in r²SCAN, 0.8 in PBEsol, 2.1 in RPBE and 1.3 in optB86b-vdW. A relaxation volume is by how much the defect would swell the crystal at a fixed shape (which the bulk modulus also assumes), and directions are on the conventional cell's three axes.", "known_errors": "Interstitials' barriers in compounds haven't been checked against measurements. In tests, a final mesh 1.6 times as dense moved 9 barriers by 0.01 eV on average (0.4% of their size, and 0.03 eV at most), and 21 vacancies' formation energies by 0.03 eV on average (1.4% of their size, and 0.13 eV at most). Cells of twice the size moved 14 barriers by 0.09 eV on average (3.0% of their size, and 0.39 eV at most), and 12 vacancies' formation energies by 0.07 eV on average (2.3% of their size, and 0.29 eV at most). VASP in our DFT code's place moved 7 barriers by 0.01 eV on average (0.3% of their size, and 0.02 eV at most), and 4 vacancies' formation energies by 0.01 eV on average (0.3% of their size, and 0.02 eV at most). The search can miss a lower path or form. Of 53 routes that a test searched again, twice as hard and with other potentials, 4 ended with a saddle or a resting form over 0.1 eV lower, and 2 with one that much higher, by up to 23% of the barrier. ", "host": {"name": "IrO₂", "structure": "rutile", "space_group": "P4_2/mnm (136)", "r²SCAN lattice constants, Å": [4.488, 4.488, 3.161], "r²SCAN bulk modulus, GPa": 305, "supercell": "144 sites, at least 12.69 Å from their images", "formation energy, eV per atom": {"r²SCAN": -0.95, "PBEsol": -0.88, "RPBE": -0.61, "optB86b-vdW": -0.95}, "r²SCAN mean Bader charges, e": {"Ir": 1.86, "O": -0.93}, "r²SCAN chemical potentials, in eV from the pure elements'": {"Ir-rich": {"Ir": 0.0, "O": -1.43}, "O-rich": {"Ir": -2.86, "O": 0.0}}}, "values": {"migration barrier, eV": {"r²SCAN": 0.19, "PBEsol": 0.34, "RPBE": 0.25, "optB86b-vdW": 0.3}, "solution energy, eV": {"r²SCAN": 0.85, "PBEsol": 1.75, "RPBE": 1.47, "optB86b-vdW": 1.51}, "highest saddle over the guest's own element, eV": {"r²SCAN": 1.04, "PBEsol": 2.1, "RPBE": 1.72, "optB86b-vdW": 1.81}, "directions": "That barrier is for travel along [0 0 1] or any equivalent.", "migration barrier in all three dimensions, eV": {"r²SCAN": 1.96, "PBEsol": 1.95, "RPBE": 1.68, "optB86b-vdW": 1.87}, "agreement": "r²SCAN, PBEsol, RPBE and optB86b-vdW put the migration barrier from 0.19 to 0.34 eV, a spread of 79% of r²SCAN's value."}, "rates": {"about": "Each is log₁₀ of a rate in s⁻¹, as ν exp(−E/kT) with that functional's energy. ν is 2.5 THz, the frequency in a sine-shaped well of the limiting hop's r²SCAN height, length and mass. That leaves out the entropy and the number of equivalent hops, which can add two or more decades, and an error of 0.1 eV is 0.75 decades at 400 °C. Where the barrier is under a few kT, this law doesn't hold.", "one interstitial's passages over the highest saddle": {"100 °C": {"r²SCAN": 9.9, "PBEsol": 7.8, "RPBE": 9.0, "optB86b-vdW": 8.3}, "400 °C": {"r²SCAN": 11.0, "PBEsol": 9.8, "RPBE": 10.5, "optB86b-vdW": 10.1}, "800 °C": {"r²SCAN": 11.5, "PBEsol": 10.8, "RPBE": 11.2, "optB86b-vdW": 11.0}}}, "the lowest form, in r²SCAN": {"form": "The guest lies off the sites, 1.81 Å from the nearest.", "guest's nearest atoms' distances, Å": {"O": [1.94, 1.94, 1.94, 1.94], "Ir": [2.5, 2.5, 2.5, 2.5]}, "guest's Bader charge, e": 1.45, "guest's Bader volume, Å³": 8.0, "guest's moment, μB": 3.47, "relaxation volume, Å³": 11.8, "atoms around the guest (x y z from it, Å)": "O 0.95 1.48 -0.82; O -1.48 0.95 0.83; O 1.48 -0.96 0.83; O -0.96 -1.48 -0.82; Ir 2.36 -0.02 -0.82; Ir -0.03 -2.36 0.82; Ir -2.36 0.02 -0.82; Ir 0.02 2.36 0.82; O 1.41 -0.88 -2.38; O -1.41 0.88 -2.38; O 0.88 1.41 2.38; O -0.88 -1.41 2.38; Ir 0.00 -2.28 -2.39; Ir 0.00 2.28 -2.39; Ir 2.28 0.00 2.40; Ir -2.28 0.00 2.40; O 3.15 0.84 0.80; O 0.84 -3.15 -0.79; O -0.84 3.15 -0.79; O -3.15 -0.84 0.80"}, "the highest saddle, in r²SCAN": {"on a hop in which": "the guest moves 1.58 Å", "guest's nearest atoms' distances, Å": {"O": [1.87, 1.87, 2.26, 2.26, 2.26, 2.26], "Ir": [2.41, 2.41]}, "guest's Bader charge, e": 1.51, "guest's Bader volume, Å³": 7.8, "guest's moment, μB": 3.62, "relaxation volume, Å³": 11.5, "atoms around the guest (x y z from it, Å)": "O 1.05 -1.55 0.00; O -1.05 1.55 0.00; O -1.39 -0.84 -1.57; O 1.39 0.84 -1.57; O -1.39 -0.84 1.58; O 1.39 0.84 1.58; Ir -2.41 0.00 0.00; Ir 2.41 0.00 0.00; Ir -0.02 2.31 -1.60; Ir 0.02 -2.31 -1.60; Ir -0.02 2.31 1.61; Ir 0.02 -2.31 1.61; O 0.84 3.14 0.00; O -0.84 -3.14 0.00"}, "path": {"about": "Energies here are r²SCAN's with the quicker settings, over form A, which is the lowest with the final ones. These hops can be repeated without end, and each round advances the guest by 1.58 Å along [0 0 1] on average.", "forms": {"A": {"energy, eV": 0.0, "form": "The guest lies off the sites, 1.81 Å from the nearest."}}, "hops": [{"from": "A", "to": "A", "in which": "the guest moves 1.58 Å", "top, eV": 0.18}]}, "run_times": ["r²SCAN relaxation of the perfect supercell, in our DFT code (144 atoms): 59 s on 16 vCPUs (AMD EPYC).", "r²SCAN single points at the full cutoff, on the fine mesh with a search for lower electronic states, and on the coarse mesh, in our DFT code, 5 runs (144 to 145 atoms): 539 to 1,330 s each on 32 vCPUs (AMD EPYC, Intel Xeon).", "single points in PBEsol, RPBE, optB86b-vdW, in our DFT code, 2 runs (144 to 145 atoms): 159 to 10,242 s each on 8 vCPUs (AMD EPYC, AMD EPYC 9755).", "relaxations of a reference crystal or molecule in each functional, in our DFT code, 8 runs (1 to 6 atoms): 8 to 145 s each on 8 vCPUs (AMD EPYC, Intel Xeon).", "a search for forms and paths with the learned potential PET-MAD-S 1.6, which only proposes structures (145 atoms): 700 s on 8 vCPUs (Intel Xeon).", "a stretch of the search for the lowest path, which is many r²SCAN relaxations and elastic bands, in our DFT code, 4 runs (145 atoms): 2 to 4,639 s each on 16 vCPUs (AMD EPYC, Intel Xeon)."]}